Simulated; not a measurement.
{"formula": "Ba2CdReO6", "space_group": "Fm-3m", "property": "electronic permittivity and Born charges", "method": {"name": "HSE06 perturbation theory, with the ions held, on the structure from r²SCAN, in its magnetic order and averaged over that order's domains", "program": "dft", "known_error": "In our tests of HSE06 on 15 magnetic insulators, beside four in which it gave no value or didn't finish, the electronic permittivity was typically 6% from the measured one, and no crystal's mean error was much over 10%, except in two compounds of Eu, whose values were 20 and 51% too high, but no tested crystal had a moment on a 4d or 5d metal."}, "notes": ["The indices and the reflectance, at normal incidence, hold well below the gap and above the vibrations, and the polarisability is by Clausius and Mossotti's relation.", "Tensors have x along a and y in the plane of a and b, and a Born tensor is that of the atom at its site's listed position, with a row for each direction of the field.", "The values leave out spin–orbit coupling.", "The remaining notes are on the crystal's structure and ground state.", "The magnetic orders were compared without spin–orbit coupling, which is strong on Re, and can change which is lowest.", "r²SCAN can choose the wrong magnetic order, or give one to a crystal that really has none."], "caution": "Some of these results are doubtful; see the notes after them.", "values": {"electronic_permittivity": 4.8, "refractive_index": 2.19, "principal_refractive_indices": [2.191, 2.191, 2.191], "birefringence": 0.0, "reflectance_below_the_gap": 0.139, "electronic_polarisability_Å3_per_formula_unit": 19.3, "electronic_permittivity_tensor": [[4.8, 0, 0], [0, 4.8, 0], [0, 0, 4.8]], "born_charges_e": [{"site": "Ba", "mean": 2.79}, {"site": "Cd", "mean": 3.19}, {"site": "Re", "mean": 6.95}, {"site": "O", "mean": -2.62, "tensor": [[-4.3, 0, 0], [0, -1.78, 0], [0, 0, -1.78]]}]}, "structure": {"cell": {"a": 8.34}, "sites": [["Ba", "8c", 0.25, 0.25, 0.25], ["Cd", "4a", 0, 0, 0], ["Re", "4b", 0.5, 0.5, 0.5], ["O", "24e", 0.2703, 0, 0]], "relaxed_in": "r²SCAN", "starting_structure": "a calculated one from the Materials Project"}, "ground_state": {"method": "r²SCAN", "program": "dft", "energy_above_hull_meV_per_atom": 0, "magnetic_order": "ferromagnetic"}, "notes_on_the_results": {"notes": ["Where the gap without exact exchange is narrow or closed, as it is here, HSE06's electronic permittivity can be far off.", "The structure's stability wasn't tested in HSE06. In PBEsol+U a vibration at Γ is imaginary, at 90i cm⁻¹.", "The remaining notes are on the crystal's structure and ground state.", "A distortion to a lower symmetry strains the crystal by up to 0.4% and shifts atoms by up to 0.02 Å, which is averaged out in the structure that is given.", "Without a U, the gap in r²SCAN of a compound with moments on an open d shell can be several times too narrow."]}, "run_times": {"this_property": ["HSE06 single point (10 atoms, 4×4×4 k-mesh, spin-polarised): 24 s on 16 vCPUs (AMD EPYC).", "HSE06 DFPT permittivity and Born charges with their ground state (10 atoms, 4×4×4 k-mesh, further k-points of its own for the field's response, spin-polarised): 1.7 min on 32 vCPUs (AMD EPYC).", "Together these used 60 vCPU-minutes."]}}